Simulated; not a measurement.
{"formula": "GdPd3", "space_group": "Pm-3m", "property": "magnetic moments under pressure", "method": {"name": "r²SCAN, from cells of slightly less and more volume with the shape and atoms relaxed, at 0 K", "program": "dft", "known_error": "In our tests of r²SCAN on three strongly magnetic metals, the net moment's fall with pressure was within 12% of the measured one in two of them, but three times too small in YFe₂, and in 29 crystals whose d ln m/d ln V was 1 or more, another meta-GGA found no magnetic order in half, and typically differed by a factor of two in the rest."}, "notes": ["The remaining notes are on the crystal's structure and ground state.", "r²SCAN can choose the wrong magnetic order in a metal."], "caution": "The crystal's structure or ground state is in some doubt; see the notes after the results.", "values": {"log_moment_slope_with_log_volume": 0.03, "hydrostatic_bulk_modulus_GPa": 135}, "structure": {"cell": {"a": 4.115}, "sites": [["Gd", "1a", 0, 0, 0], ["Pd", "3c", 0, 0.5, 0.5]], "relaxed_in": "r²SCAN", "starting_structure": "a measured one from the Crystallography Open Database"}, "ground_state": {"method": "r²SCAN", "program": "dft", "energy_above_hull_meV_per_atom": 0, "magnetic_order": "antiferromagnetic", "kind_of_order_is_decided_in_this_method": false}, "notes_on_the_results": {"notes": ["With 2% less and more volume (steps of 0.02 in ln V), and the shape and atoms relaxed, in the same magnetic order, the pressure changes by +2.84 and −2.57 GPa, which is a bulk modulus of 135 GPa.", "The integral of the spin density's size, which is 1.80 μB per atom, changes by −0.06% when squeezed and by +0.06% when stretched, so d ln m/d ln V is 0.03.", "The remaining notes are on the crystal's structure and ground state.", "The magnetic order is undecided, since the lowest states are too close to rank with confidence."]}, "run_times": {"this_property": ["r²SCAN relaxation in a fixed cell, 3 runs (8 atoms, 9×9×9 k-mesh, spin-polarised, 1 step): 8 to 11 s each on 16 vCPUs (AMD EPYC), summing to 28 s."]}}